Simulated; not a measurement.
{"film": "amorphous InGaZnO₄", "defect": "one H in an oxygen vacancy", "method": "Plane-wave PAW DFT in VASP 6.6.1, with the potentials In_d, Ga_d_GW, Zn, O and H, at 450 eV, in a periodic amorphous cell of about 72 metal atoms, made self-consistent at the one k-point (¼, ¼, ¼). Each run begins with a rough one in PBEsol, which in a charged cell gives a BRMIX warning, as it starts from neutral atoms. Every run is a single point at a structure that r²SCAN relaxed in our DFT code, in a cell that a learned potential had quenched. A defect's structure is a minimum from a search about one site. It needn't be the lowest there, nor its charge the stable one. The cell has one defect for about 100 O, and a uniform background cancels any charge. Its O are matched to the perfect film's by the least movement, which also names any vacant site, and a distance from the defect is from the nearest of that site and its H. r²SCAN and LAK are meta-GGAs, and HSE06 is a screened hybrid. A quadrupole coupling, as NMR sees it, is C_Q = eQV_zz/h, where V_zz is the largest principal value in size of the electric field gradient at the nucleus, with the atoms at rest and no spin. η is that tensor's asymmetry, from 0 to 1, and near 1 the sign of C_Q means little. Q is 2.85783 for ²H, −25.58 for ¹⁷O, 772 for ¹¹⁵In, 107 for ⁷¹Ga and 122 for ⁶⁷Zn, in mb (Pyykkö, Mol. Phys. 116, 1328, 2018), the last good to 8%. The cores are frozen, so their polarisation is left out. The atoms described are any H, any hydroxyl's O, the nearest metal to any H on metal and, where electrons are trapped, the nearby metal or pair of metals whose spheres gain most s electrons in r²SCAN. Beside an H, those must also match the metals that hold the electrons in our DFT code. If that leaves no O or no metal, the most changed one is added, which is that within 4 Å whose 1s level the defect moves most, up or down. In, Ga and Zn count as bonded to O within 2.65, 2.35 and 2.5 Å, and to H within 2.45, 2.2 and 2.25, and H to O within 1.3.", "film's_making": "The film is modelled by 8 cubic, periodic and stoichiometric cells of 168 atoms, with no surface and no hydrogen of their own. A learned potential cooled each from a melt, at 10 K/ps from 1,900 to 700 K, at no pressure. r²SCAN relaxed the cells to zero pressure, though a cube keeps a shear stress of about 1 GPa, and aged them: it put a vacancy (neutral, and +2) or a proton at each O, or a hydride beside each metal atom, relaxed, undid that and relaxed again, and kept any form that was over 0.04 eV lower with no O–O or metal–metal bond. A wider search can still find lower ones. A sputtered or ALD film isn't made so, and its structure may differ.", "known_errors": "Against PySCF's r²SCAN with all electrons in 11 small molecules, the gradients at In, Ga and Zn were on average 10 to 12% too small with the usual potentials, and 2 to 4% with semicore ones, which free the next s and p shells. With either they were about 4% too small at O, and 3% too large at H. In four cells of amorphous InGaZnO₄, semicore potentials raised In's by 10%, Ga's by 9% and Zn's by 4%. No value here is corrected for that. In five defects' cells with the usual potentials, a cutoff of 600 eV or four k-points moved an element's in r²SCAN by under 1% on average. No larger cell was tried, and no second code has repeated a film.", "lab_check": "Against seven measured couplings of Zn, Ga and O in crystalline oxides and hydroxides, r²SCAN's median miss was 20%, which misses our bar of 15%, LAK's 20% and HSE06's 18%. r²SCAN's were 20 to 26% too small at three Ga, 43% at the one Zn, and up to 17% too large at three O. With semicore potentials, which we tried afterwards, its median miss was 18%. We found none at In or H, or in a film.", "series": "Quadrupole couplings: single H atoms in oxygen vacancies in amorphous InGaZnO₄", "cell": {"name": "cell 5, site 96", "atoms_with_no_defect": "In24 Ga24 Zn24 O96", "side_Å": 12.84, "film's_density_g/cm³": 5.84}, "charge": "+1", "hydrogen_is": "H on metal", "metals_about_the_vacant_site_in_the_perfect_film": "InGa2Zn", "atoms_within_4_Å_of_the_defect_or_described_below,_by_their_numbers_in_this_cell,_xyz_in_Å": "the vacant site: -0.06 0.54 -0.30; H 167: 0.00 0.00 0.00; Ga 27: -1.51 -0.24 0.47; O 144: 1.82 1.41 -0.79; Zn 51: 1.34 -0.31 -1.68; In 18: 1.41 1.28 1.27; Ga 43: 0.13 2.70 -1.18; O 104: -0.31 -1.01 -2.41; O 103: -1.56 2.19 -1.70; O 125: -2.29 1.38 0.90; O 164: -1.37 -0.95 2.13; O 157: 0.26 3.17 0.61; O 111: 1.77 -0.54 2.24; O 75: -2.66 -1.02 -0.80; Ga 45: -1.42 -2.27 -1.59; O 106: -1.06 -3.15 0.03; O 162: 0.15 1.67 2.88; O 128: 2.55 -1.72 -1.56; O 156: 1.03 3.02 -2.75; In 7: -1.51 2.96 2.03; In 17: -3.47 1.81 -0.73; O 133: 1.69 0.37 -3.74; Ga 34: -0.17 -0.26 -4.09; In 14: -0.37 -2.55 2.89", "nuclei": [{"nucleus": "²H of atom 167", "is": "an H on metal", "neighbours_(and_how_many_O_each_metal_has)": "Ga at 1.60 Å (3 O), Zn at 2.18 Å (4 O), In at 2.29 Å (5 O); nearest O at 2.44 and 2.63 Å", "C_Q_MHz": {"r²SCAN": 0.07, "LAK": 0.073, "HSE06": 0.071}, "η": {"r²SCAN": 0.25, "LAK": 0.25, "HSE06": 0.25}}, {"nucleus": "¹⁷O of atom 144", "is": "the most changed O within 4 Å", "neighbours_(and_how_many_O_each_metal_has)": "Zn at 2.00 Å (4 O), In at 2.10 Å (5 O), Ga at 2.16 Å (5 O), In at 2.19 Å (5 O)", "from_the_defect_Å": 2.13, "in_the_perfect_film": "In at 2.04 Å (4 O), Zn at 2.08 Å (5 O), In at 2.10 Å (6 O)", "moved_from_there_Å": 0.41, "in_the_perfect_film_in_r²SCAN": {"C_Q_MHz": 3.83, "η": 0.42}, "C_Q_MHz": {"r²SCAN": -2.1, "LAK": -2.03, "HSE06": -2.19}, "η": {"r²SCAN": 0.78, "LAK": 0.69, "HSE06": 0.85}}, {"nucleus": "⁷¹Ga of atom 27", "is": "the nearest metal to an H on metal", "neighbours": "O at 1.81, 1.85 and 1.88 Å; H at 1.60 Å; nearest metal Ga at 2.90 Å", "from_the_defect_Å": 1.6, "in_the_perfect_film": "O at 1.82, 1.85, 1.85 and 1.86 Å; nearest metal Zn at 2.98 Å", "moved_from_there_Å": 0.18, "in_the_perfect_film_in_r²SCAN": {"C_Q_MHz": 10.6, "η": 0.5}, "C_Q_MHz": {"r²SCAN": 8.4, "LAK": 8.5, "HSE06": 8.5}, "η": {"r²SCAN": 0.42, "LAK": 0.44, "HSE06": 0.5}}], "other_atoms_within_4_Å": {"columns": "the atom (and its neighbours), its distance from the defect in Å, C_Q in MHz in the perfect film in r²SCAN, the same here in r²SCAN, LAK and HSE06, and η here in r²SCAN", "rows": ["Zn 51 (4 O and 1 H, was 5 O) 2.15 28.0 29.1 29.7 29.7 0.18", "In 18 (5 O and 1 H, was 6 O) 2.28 -231 250 250 264 0.94", "Ga 43 (5 O, was 4 O) 2.34 -11.7 33.0 33.4 34.0 0.45", "O 104 (Ga2Zn) 2.63 -5.67 5.86 5.45 6.06 0.76", "O 103 (In2Ga, was In3Ga) 2.63 2.92 4.83 -4.53 5.08 0.96", "O 125 (In2Ga) 2.67 5.09 5.14 4.77 5.37 0.48", "O 164 (InGaZn) 2.70 4.67 4.12 3.86 4.31 0.90", "O 157 (In2GaZn) 2.80 -1.85 -2.15 -2.11 -2.24 0.88", "O 111 (In2Ga) 2.90 4.25 4.58 4.29 4.77 0.86", "O 75 (Ga2Zn) 2.96 5.91 6.02 5.67 6.19 0.69", "Ga 45 (4 O) 3.12 19.2 18.2 18.5 18.9 0.43", "O 106 (GaZn2) 3.32 -4.40 -4.36 -4.18 -4.53 0.28", "O 162 (In3Zn) 3.33 2.76 2.89 2.64 3.10 0.43", "O 128 (In2Zn) 3.45 4.87 4.79 4.34 5.08 0.73", "O 156 (Ga3) 3.66 5.68 4.93 4.57 5.16 0.50", "In 7 (6 O) 3.66 145 204 202 215 0.39", "In 17 (5 O) 3.66 -75 -154 -154 -162 0.77", "O 133 (Ga2Zn2) 3.86 -3.40 -3.67 -3.53 -3.80 0.56", "Ga 34 (4 O) 3.87 27.0 27.6 27.6 28.6 0.49", "In 14 (5 O) 3.87 -254 -270 -268 -284 0.67"]}, "run_times": ["r²SCAN ground state, with core levels and field gradients, in VASP, 2 runs (168 atoms): 502 to 1,054 s each on 16 vCPUs (AMD EPYC).", "LAK ground state, with core levels and field gradients, in VASP (168 atoms): 657 s on 16 vCPUs (Intel Xeon).", "HSE06 ground state, with core levels and field gradients, in VASP (168 atoms): 2,455 s on 16 vCPUs (AMD EPYC)."]}